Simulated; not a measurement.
{"formula": "MnAs2O4", "space_group": "P4_2/mbc", "property": "lattice thermal conductivity", "of": {"temperature_K": 300}, "method": {"name": "the phonons' Boltzmann equation with three-phonon, four-phonon and isotope scattering but none by spins, and wave-like tunnelling between branches, on forces from r²SCAN+U", "program": "The DFT code, phono3py 4.13 and FourPhonon 1.3, with our own scripts for the force constants", "known_error": "In our test of r²SCAN near 300 K on 44 crystals that are bonded in three dimensions, it lay typically 13% above single crystals' measured values and 50% above polycrystals', and one in ten was off by a factor of 2. None of those was a metal or a magnet, or held hydrogen."}, "notes": ["The crystal is taken as perfectly ordered, and any mixing of its elements on one kind of site, as in a solid solution, would usually lower the conductivity, and greatly if their masses differ widely.", "The conductivity is a mean over directions, for the perfect lattice as it is at 0 K, whether or not that survives to this temperature.", "The force constants were fitted to the forces in 50 randomly displaced supercells, with Born charges found by perturbation theory with PBEsol+U, on the crystal as relaxed in that, with a U of 3.9 eV on Mn.", "The forces are those of the antiferromagnetic state that was calculated, at 0 K. Heat that the spins carry is left out, and so is their scattering of phonons. That scattering would lower the lattice's part, above all where the spins are disordered. In our test at 300 K, MnF₂, MnO and MnTe, and NiO and Fe₂O₃ with a U, came out at 0.7 to 1.4 times their measured conductivities, but Cr₂O₃ at 3.4 times.", "The strongest bonds set the cubic forces' share, which says little of a loosely held atom.", "The carriers' medians are weighted by the heat that each mode carries, and that of the free path needn't be the product of the other two. These medians follow whichever modes still carry the heat, so more scattering can raise them.", "The carriers' speed along a direction is only its part that way, and the figures that name no direction are of the mean.", "Branches are counted from the lowest at each wavevector.", "The phonons' mesh has 225 wavevectors, and a listed mode's share of the heat is that of all its equivalent wavevectors together. The modes nearest Γ also stand for the longer waves that the mesh misses, so their shares, and those of the lowest frequencies, depend on the mesh. The four-phonon rates are sampled at random, so the lifetime and share of a mode that is scattered mostly that way can be far off.", "Tunnelling between branches is in the conductivity, and is left out of the shares of the heat and of the medians.", "An element's sites are numbered in the order in which the structure lists them.", "The heat capacity and the diffusivity too are the vibrations' alone.", "Wavevectors q are in the reciprocal axes of the conventional cell.", "The remaining notes are on the crystal's structure and ground state.", "In our tests on oxides, the gap in r²SCAN with a U missed measured ones by 0.5 eV on average, and was about as often too wide as too narrow.", "r²SCAN+U can choose the wrong magnetic order, or give one to a crystal that really has none."], "caution": "The crystal's structure or ground state is in some doubt; see the notes after the results.", "structure": {"cell": {"a": 8.632, "c": 5.705}, "sites": [["Mn", "4d", 0, 0.5, 0.25], ["As", "8h", 0.1752, 0.1909, 0], ["O", "8g", 0.1851, 0.6851, 0.25], ["O", "8h", 0.1423, 0.3884, 0]], "relaxed_in": "r²SCAN+U (U = 1.7 eV on Mn)", "starting_structure": "a calculated one from the Materials Project"}, "values": {"conductivity_W_per_m_K": 4.0, "conductivity_by_axis_W_per_m_K": {"a": 2.9, "b": 2.9, "c": 6.2}, "isotopically_pure_conductivity_W_per_m_K": 4.0, "conductivity_in_100_nm_grains_W_per_m_K": 3.0, "conductivity_by_axis_within_one_100_nm_grain_W_per_m_K": {"a": 2.2, "b": 2.2, "c": 4.7}, "frequency_below_which_heat_is_carried_in_100_nm_grains_cm-1": {"50%": 61, "90%": 283}, "percent_of_heat_by_the_lowest_three_branches_in_100_nm_grains": 48, "lattice_thermal_diffusivity_mm2_per_s": 1.8, "isochoric_heat_capacity_MJ_per_m3_K": 2.17, "heat_carriers": {"median_free_path_nm": 29, "median_speed_km_per_s": 2.4, "median_lifetime_ps": 9.6, "percent_of_heat_capacity_that_carries_half_the_heat": 1.3}, "heat_carriers_along_the_best_direction": {"median_speed_km_per_s": 2.2, "median_lifetime_ps": 9.1, "percent_of_heat_capacity_that_carries_half_the_heat": 0.96}, "heat_carriers_along_the_worst_direction": {"median_speed_km_per_s": 1.8, "median_lifetime_ps": 11, "percent_of_heat_capacity_that_carries_half_the_heat": 0.51}, "frequency_below_which_heat_is_carried_cm-1": {"50%": 49, "90%": 235}, "percent_of_heat_by_frequency_cm-1": {"0 to 50": 51, "50 to 100": 25, "100 to 150": 6, "150 to 200": 5, "200 to 250": 4, "250 to 300": 2, "300 to 350": 1, "350 to 400": 2, "400 to 450": 2, "over 450": 3}, "percent_of_heat_by_branch": {"1": 28, "2": 18, "3": 14, "4": 6, "5": 3, "6": 1, "7 to 84": 29}, "modes_that_carry_the_most_heat": [{"branch": 3, "at": "q = (1/5, 0, 1/9)", "equivalent_wavevectors": 8, "frequency_cm-1": 45, "speed_km_per_s": 4.3, "lifetime_ps": 17, "percent_of_heat": 4.9}, {"branch": 1, "at": "q = (1/5, 0, 0)", "equivalent_wavevectors": 4, "frequency_cm-1": 19, "speed_km_per_s": 2.4, "lifetime_ps": 79, "percent_of_heat": 4.5}, {"branch": 3, "at": "q = (0, 0, 1/9)", "equivalent_wavevectors": 2, "frequency_cm-1": 36, "speed_km_per_s": 5.3, "lifetime_ps": 40, "percent_of_heat": 4.3}, {"branch": 1, "at": "q = (2/5, 1/5, 1/9)", "equivalent_wavevectors": 16, "frequency_cm-1": 35, "speed_km_per_s": 3.3, "lifetime_ps": 12, "percent_of_heat": 2.9}, {"branch": 1, "at": "q = (1/5, 1/5, 1/9)", "equivalent_wavevectors": 8, "frequency_cm-1": 20, "speed_km_per_s": 2.2, "lifetime_ps": 40, "percent_of_heat": 2.8}, {"branch": 1, "at": "q = (1/5, 0, 1/9)", "equivalent_wavevectors": 8, "frequency_cm-1": 28, "speed_km_per_s": 2.7, "lifetime_ps": 23, "percent_of_heat": 2.6}, {"branch": 2, "at": "q = (1/5, 1/5, 1/9)", "equivalent_wavevectors": 8, "frequency_cm-1": 39, "speed_km_per_s": 3.1, "lifetime_ps": 16, "percent_of_heat": 2.2}, {"branch": 3, "at": "q = (1/5, 0, 0)", "equivalent_wavevectors": 4, "frequency_cm-1": 31, "speed_km_per_s": 3.8, "lifetime_ps": 15, "percent_of_heat": 2.1}], "heat_capacity_weighted_anharmonic_linewidth_percent_of_frequency": 2.5, "cubic_forces_at_classical_thermal_displacements_percent_of_harmonic": 16, "four_phonon_percent_of_heat_carrying_phonons_scattering": 16, "tunnelling_percent_of_conductivity": 11}, "ground_state": {"method": "r²SCAN+U", "program": "dft", "energy_above_hull_meV_per_atom": 18, "magnetic_order": "antiferromagnetic"}, "notes_on_the_results": {"notes": ["The conductivity would be 18% higher without four-phonon scattering, and 1% lower in the relaxation-time approximation.", "Our own correction for the longest sound waves, which phono3py's mesh samples poorly, gives 11% of the conductivity.", "The grains' walls are taken to scatter every phonon. The conductivity in grains includes 0.42 W/(m K) of tunnelling, which was calculated again with the walls' scattering added to the modes' widths. The values by axis within one grain include tunnelling.", "Tunnelling isn't calculated again for the mean values without four-phonon scattering and with one isotope of each element, but is held at 0.42 W/(m K).", "By the fitted force constants, the lowest optical mode at Γ is 43 cm⁻¹, moving the atoms mostly perpendicular to c, with 71% of its kinetic energy on As and 29% on O (19% on O1); and the lowest mode of the waves that double the cell, at M, is 24 cm⁻¹, moving the atoms mostly perpendicular to c, with 46% of its kinetic energy on As, 32% on Mn and 22% on O (13% on O2). Under 40 cm⁻¹ the fit can be off by tens of cm⁻¹, and can hide a weak instability. A mode can be low because its atoms are heavy, so these shares needn't show which atom is held most loosely.", "A separate calculation of its harmonic spectrum, by frozen waves, found no imaginary mode at its own wavevectors.", "The remaining notes are on the crystal's structure and ground state.", "The crystal lies 18 meV per atom above another structure of this formula, one from our own calculations in space group C2."]}, "run_times": {"this_property": ["Drawing of randomly displaced supercells: 2 s on 4 vCPUs (AMD EPYC).", "r²SCAN+U single point, 54 runs (spin-polarised): from 18 s (84 atoms, 4 k-points) to 67 s (140 atoms, 4 k-points) on 16 vCPUs (AMD EPYC), summing to 34 min.", "PBEsol+U single point, 2 runs (28 atoms, spin-polarised): 23 s (24 k-points) and 58 s (90 k-points) on 4 vCPUs (AMD EPYC).", "PBEsol+U relaxation (28 atoms, 24 k-points, spin-polarised, 6 steps): 20 s on 16 vCPUs (AMD EPYC).", "PBEsol+U single point with band energies, 2 runs (28 atoms, 90 k-points, spin-polarised): 29 s (bands at 22 k-points) and 43 s (bands at 59 k-points) on 16 vCPUs (AMD EPYC).", "PBEsol+U DFPT permittivity and Born charges with their ground state (28 atoms, 54 k-points, further k-points of its own for the field's response, spin-polarised): 87 s on 16 vCPUs (AMD EPYC).", "phono3py and FourPhonon, phonon Boltzmann transport with three-phonon scattering and randomly sampled four-phonon processes, after a fit of force constants to given forces (28 atoms, 225 three-phonon q-points): 3.9 min on 16 vCPUs (Intel Xeon).", "Together these used 11 vCPU-hours."]}}